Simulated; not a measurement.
{"formula": "In6MoO12", "space_group": "R-3", "property": "vacancy", "of": {"defect": "In vacancy", "charge": 0}, "method": {"name": "r²SCAN supercell, relaxed in a fixed cell", "program": "dft", "known_error": "In 25 pure metals the vacancy's energy was 0.3 eV from the measured one on average and up to 1.1 eV off, and five vacancies other than O's in compounds with a gap were 0.2 to 1.1 eV too low; no alloy or metallic compound was checked, and of magnetic compounds only two oxides, whose O vacancies were 0.3 and 0.9 eV too high."}, "notes": ["It is in a supercell of 114 atoms that repeats every 11.4 Å.", "In the compound the chemical potential of In is at most its element's, and wherever it is lower, the vacancy costs less by as much.", "Only the neutral defect was calculated, though in a crystal with a gap a charged one may cost less.", "The remaining notes are on the crystal's structure and ground state.", "The gap in r²SCAN is typically 20 to 30% too narrow, by our tests."], "values": {"formation_energy_with_its_atom_put_in_its_element_eV": 7.36, "the_same_with_no_atom_moved_eV": 10.43, "element_as": "tetragonal In (space group I4/mmm)", "change_of_net_moment_muB": 1.0}, "structure": {"cell": {"a": 9.508, "c": 8.951}, "sites": [["In", "18f", 0.0336, 0.2497, 0.6445], ["Mo", "3a", 0, 0, 0], ["O", "18f", 0.0172, 0.1768, 0.8814], ["O", "18f", 0.0195, 0.2187, 0.3946]], "relaxed_in": "r²SCAN", "starting_structure": "a calculated one from the Alexandria database"}, "ground_state": {"method": "r²SCAN", "program": "dft", "energy_above_hull_meV_per_atom": 32, "magnetic_order": "none"}, "notes_on_the_results": {"notes": ["Relaxing moves the nearest atoms: 6 O by between 0.24 Å inwards and 0.36 Å outwards. That counts only the distance from the site, and the whole move is up to 0.99 Å. The distances that shorten by 0.4 Å or more, to under 3.6 Å, are 1 O–O from 3.07 to 1.31 Å, 1 In–O from 2.81 to 2.38 Å, 1 Mo–O from 4.06 to 3.22 Å, 1 In–O from 3.97 to 3.14 Å, 1 In–O from 3.98 to 3.34 Å, 1 In–O from 4.15 to 3.50 Å and 5 more, which may include new bonds.", "The crystal's gap in r²SCAN is 2.72 eV, and the vacancy leaves 1.0 electrons in it, about 0.5 eV above the valence band, and 1.0 empty states in it, about 1.9 eV above the valence band. Further filled levels lie up to about 0.3 eV above the valence band.", "A learned potential (PET-OMat) gave DFT its first guess. It also pushed the atoms around this vacancy to look for other minima, and the lowest that it reached in that way led DFT to the form that counts. Such a search can miss a still lower one. Eight further starting structures for DFT had a new bond between two of the vacancy's anions, or one anion moved into the empty site. Those gave no clearly lower form. Also relaxed: the same site from a starting structure with bonded anions, 0.53 eV higher (its largest move is O's 1.13 Å, its shortest new contact is O–O at 1.34 Å and its highest filled level lies about 0.8 eV above the valence band); the same site from a starting structure with an anion in the empty site, 0.68 eV higher (its largest move is O's 1.74 Å, its shortest new contact is O–O at 1.32 Å and its highest filled level lies about 1.3 eV above the valence band); the same site from a starting structure with an anion in the empty site, 0.77 eV higher (its largest move is O's 1.50 Å, its shortest new contact is O–O at 1.32 Å and its highest filled level lies about 0.5 eV above the valence band); the same site from a starting structure with bonded anions, 0.82 eV higher; the same site from a starting structure with bonded anions, 1.15 eV higher; the same site from a starting structure with bonded anions, 1.46 eV higher; the same site from its first guess, 1.93 eV higher."]}, "run_times": {"this_property": ["The learned potential PET-OMat, relaxations of a supercell with a vacancy (113 atoms, 1 defect position): 1.7 min on 16 vCPUs (AMD EPYC).", "r²SCAN relaxation in a fixed cell, 23 runs (4 k-points): from 44 s (113 atoms, spin-polarised, 7 steps) to 6.7 min (113 atoms, spin-polarised, 14 steps) on 16 vCPUs, summing to 43 min.", "r²SCAN single point, 26 runs (113 atoms, spin-polarised): from 24 s to 90 s (both of those: 4 k-points) on 16 vCPUs, summing to 24 min.", "r²SCAN single point, 2 runs (19 atoms): 9 s (24 k-points) and 22 s (72 k-points) on 4 vCPUs (Intel Xeon).", "Together these used 18 vCPU-hours.", "Its runs, timed or not, include those on the perfect crystal, but not any shared ones behind its element's energy."]}}